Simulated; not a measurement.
{"formula": "Ta2VRu3", "space_group": "Pmma", "property": "magnetic moments under pressure", "method": {"name": "r²SCAN, from cells of slightly less and more volume with the shape and atoms relaxed, at 0 K", "program": "dft", "known_error": "In our tests of r²SCAN on three strongly magnetic metals, the net moment's fall with pressure was within 12% of the measured one in two of them, but three times too small in YFe₂, and in 29 crystals whose d ln m/d ln V was 1 or more, another meta-GGA found no magnetic order in half, and typically differed by a factor of two in the rest."}, "notes": ["The values leave out spin–orbit coupling."], "caution": "The crystal's structure or ground state is in some doubt; see the notes after the results.", "values": {"log_moment_slope_with_log_volume": null, "hydrostatic_bulk_modulus_GPa": 264}, "structure": {"cell": {"a": 13.422, "b": 2.988, "c": 4.48}, "sites": [["Ta", "4i", 0.0798, 0, 0.2024], ["V", "2e", 0.25, 0, 0.694], ["Ru", "2f", 0.25, 0.5, 0.1817], ["Ru", "4j", 0.0977, 0.5, 0.6886]], "relaxed_in": "r²SCAN", "starting_structure": "a calculated one from the Open Quantum Materials Database"}, "ground_state": {"method": "r²SCAN", "program": "dft", "energy_above_hull_meV_per_atom": 63, "magnetic_order": "ferromagnetic", "kind_of_order_is_decided_in_this_method": false}, "notes_on_the_results": {"notes": ["With 2% less and more volume (steps of 0.02 in ln V), and the shape and atoms relaxed, in the same magnetic order, the pressure changes by +5.53 and −5.05 GPa, which is a bulk modulus of 264 GPa. Each 1% of volume changes a by 0.34%, b by 0.33% and c by 0.33%.", "The moments are too weak for a slope, at 0.035 μB per atom. From the squeezed cell to the stretched one, the integral of the spin density's size is 0.000, 0.035 and 0.060 μB per atom.", "The remaining notes are on the crystal's structure and ground state.", "The magnetic order is undecided, since the lowest states are too close to rank with confidence. DFT often gives a metal weak moments that the real one lacks, so this one's may not be real."]}, "run_times": {"this_property": ["r²SCAN relaxation in a fixed cell, 7 runs (12 atoms, 486 k-points, spin-polarised): from 77 s (3 steps) to 2.5 min (5 steps) on 16 vCPUs (Intel Xeon), summing to 13 min."]}}